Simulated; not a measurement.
{"material": "amorphous Y₀.₆Zr₀.₄O₁.₇ on Si", "family": "amorphous insulators on silicon, germanium and other cubic channels", "design": {"channel": "Si", "host": "Y", "guest": "Zr", "share": 0.4, "nitrogen": 0}, "what": "one periodic stack of amorphous Y₀.₆Zr₀.₄O₁.₇ and Si(001), with two interfaces", "formula": "Y24Zr16O84Si88", "method": "A stack is periodic, with two abrupt interfaces on Si(001), and has no native oxide, interlayer, hydrogen or fixed charge. The insulator has just enough extra anions to take the electrons of the faces' cut bonds. The insulator was melted and quenched between the faces by the learned potential PET-MAD, with every mass set to 25 u, under restraints that keep the channel whole, its back bonds free of anions, the anions apart and the film unpolarised. Then r²SCAN relaxed it for up to about eight steps at one k-point, with the channel's inner planes held, and lined up the two sides by the potentials at their atoms. The insulator's edges are medians over 6 cells of the glass alone, which PET-MAD quenched and r²SCAN relaxed. They are from PBE0 with 1/ε∞ of exact exchange, in one snapshot of PET-MAD's zero-point and 300 K vibrations. The channel's edges are HSE06's at r²SCAN's lattice, with the valence edge raised as spin–orbit coupling raises r²SCAN's. The code is our DFT code, but for the channel's lattice and spin–orbit shift and the glass's ε∞, which are VASP's.", "check_against_measurements": {"summary": "This method failed its check, against internal photoemission from one group on 12 channels and photoemission from seven groups on silicon. Between channels, a change in the insulator's conduction edge over the channel's valence edge was 0.68 eV off (root mean square), where 0.5 was allowed and predicting no change gives 0.70. A change of insulator was 0.69 eV off for electrons, against 0.64, and 0.87 for holes, against 0.92. Without silica, both were about twice as far off as predicting no change. Against internal photoemission, the conduction edges of insulators other than silica lay 0.5 eV too low on silicon, on average, and 0.5 eV too high on germanium. Barriers for holes were 0.7 eV too high on average, and Al₂O₃'s and HfO₂'s on silicon 0.9 to 2.3 eV too high. Nine of the alloy channels weren't compared, SiGe among them. The channel's gap, which the barrier for electrons subtracts, is unchecked, as are the density, the permittivity and the bonds.", "properties": {}}, "caveats": ["The potential feels no long-range field, and it sets where the ions near the interface end up, and so the interface's dipole. Melting eight pairs again in r²SCAN moved their mean barriers by up to 0.7 eV, and the standard errors leave that out.", "A stack has a gap if r²SCAN gives it over 0.3 eV at its one k-point. The others are averaged in, and the mean is unsound if they are the majority.", "By our own rule, a cell is partly crystallised if its cations' strongest Bragg peak is over half a perfect crystal's. Glassy ones have 0.15 to 0.4 of it, and some lie between.", "The hybrid's gaps of these glasses can miss those of real films by about 2 eV either way. Silica's is 9.9 eV against a measured 8.9 (Afanas'ev and Stesmans, 2000)."], "against_photoemission": "This very pair wasn't compared. In the check's Y₂O₃ on Si, the insulator's conduction edge over the channel's valence edge is 0.13 eV below the median of 2 series of measurements (whose values span 0.4 eV), and the barrier for holes is 0.14 eV below the median of 2 series of measurements (whose values span 0.8 eV). This design may miss by another amount.", "this_stack": {"electron_barrier_ev": 1.531, "hole_barrier_ev": 3.185, "r2scan_gap_at_one_k_point_ev": 1.208}, "mean_of_all_stacks": {"electron_barrier_ev": 1.809, "hole_barrier_ev": 2.905, "percent_with_a_gap": 90.0}, "partly_crystallised": false, "strongest_bragg_peak_of_the_cations": 0.397, "mean_atom_of_the_channel_faces": {"bonds_to_insulator_anions": 2.0, "bonds_to_insulator_cations": 0.0, "bonds_along_the_face": 0.0, "share_with_under_four_bonds": 0.0}, "largest_force_left_ev_angstrom": 0.085, "quench_ps": 13.8, "structure_from_learned_potential": {"lattice_angstrom": [[10.88, 0.0, 0.0], [0.0, 10.88, 0.0], [0.0, 0.0, 30.773]], "sites_fractional": [["Si", 0.9828, 0.9758, 0.4444], ["Si", 0.271, 0.2818, 0.4378], ["Si", 0.0393, 0.5209, 0.4497], ["Si", 0.234, 0.744, 0.4474], ["Si", 0.5265, 0.0307, 0.4439], ["Si", 0.7352, 0.2377, 0.4407], ["Si", 0.4836, 0.4858, 0.4443], ["Si", 0.7653, 0.7788, 0.4428], ["Si", 0.1291, 0.388, 0.3962], ["Si", 0.3781, 0.1287, 0.3993], ["Si", 0.125, 0.8732, 0.3993], ["Si", 0.3773, 0.6343, 0.4019], ["Si", 0.6226, 0.377, 0.3981], ["Si", 0.8802, 0.1257, 0.4], ["Si", 0.6274, 0.8848, 0.3979], ["Si", 0.8777, 0.6223, 0.4054], ["Si", 0.0023, 0.2535, 0.355], ["Si", 0.2508, 0.0005, 0.3554], ["Si", 0.9982, 0.7467, 0.3557], ["Si", 0.2568, 0.5101, 0.3535], ["Si", 0.5005, 0.2514, 0.3532], ["Si", 0.7547, 0.0052, 0.3534], ["Si", 0.5016, 0.754, 0.3553], ["Si", 0.7537, 0.5022, 0.3563], ["Si", 0.125, 0.125, 0.3093], ["Si", 0.375, 0.375, 0.3093], ["Si", 0.125, 0.625, 0.3093], ["Si", 0.375, 0.875, 0.3093], ["Si", 0.625, 0.125, 0.3093], ["Si", 0.875, 0.375, 0.3093], ["Si", 0.625, 0.625, 0.3093], ["Si", 0.875, 0.875, 0.3093], ["Si", 0.0, 0.0, 0.2652], ["Si", 0.25, 0.25, 0.2652], ["Si", 0.0, 0.5, 0.2652], ["Si", 0.25, 0.75, 0.2652], ["Si", 0.5, 0.0, 0.2652], ["Si", 0.75, 0.25, 0.2652], ["Si", 0.5, 0.5, 0.2652], ["Si", 0.75, 0.75, 0.2652], ["Si", 0.125, 0.375, 0.221], ["Si", 0.375, 0.125, 0.221], ["Si", 0.125, 0.875, 0.221], ["Si", 0.375, 0.625, 0.221], ["Si", 0.625, 0.375, 0.221], ["Si", 0.875, 0.125, 0.221], ["Si", 0.625, 0.875, 0.221], ["Si", 0.875, 0.625, 0.221], ["Si", 0.0, 0.25, 0.1768], ["Si", 0.25, 0.0, 0.1768], ["Si", 0.0, 0.75, 0.1768], ["Si", 0.25, 0.5, 0.1768], ["Si", 0.5, 0.25, 0.1768], ["Si", 0.75, 0.0, 0.1768], ["Si", 0.5, 0.75, 0.1768], ["Si", 0.75, 0.5, 0.1768], ["Si", 0.125, 0.125, 0.1326], ["Si", 0.375, 0.375, 0.1326], ["Si", 0.125, 0.625, 0.1326], ["Si", 0.375, 0.875, 0.1326], ["Si", 0.625, 0.125, 0.1326], ["Si", 0.875, 0.375, 0.1326], ["Si", 0.625, 0.625, 0.1326], ["Si", 0.875, 0.875, 0.1326], ["Si", 0.0023, 0.9955, 0.0895], ["Si", 0.2487, 0.2478, 0.0877], ["Si", 0.9998, 0.4988, 0.0852], ["Si", 0.25, 0.7488, 0.0867], ["Si", 0.5006, 0.9978, 0.0864], ["Si", 0.7522, 0.2487, 0.0879], ["Si", 0.4989, 0.5018, 0.0883], ["Si", 0.7519, 0.7474, 0.0857], ["Si", 0.1209, 0.3654, 0.0411], ["Si", 0.3729, 0.1219, 0.0427], ["Si", 0.1237, 0.8732, 0.0428], ["Si", 0.3692, 0.6193, 0.0417], ["Si", 0.6313, 0.381, 0.0454], ["Si", 0.8728, 0.1126, 0.0457], ["Si", 0.6192, 0.8685, 0.0404], ["Si", 0.8784, 0.6228, 0.038], ["Si", 0.0097, 0.2136, 0.9998], ["Si", 0.2276, 0.0147, 0.998], ["Si", 0.9866, 0.7714, 0.9947], ["Si", 0.2697, 0.4669, 0.998], ["Si", 0.488, 0.2718, 0.0056], ["Si", 0.7681, 0.9733, 0.9985], ["Si", 0.5098, 0.7224, 0.9962], ["Si", 0.7264, 0.5195, 0.9949], ["Y", 0.1773, 0.0857, 0.8976], ["Y", 0.9574, 0.3375, 0.8234], ["O", 0.1346, 0.765, 0.7677], ["O", 0.6924, 0.744, 0.4871], ["O", 0.8878, 0.0598, 0.6911], ["O", 0.791, 0.3034, 0.4826], ["O", 0.2646, 0.5522, 0.7779], ["O", 0.6557, 0.3189, 0.5662], ["O", 0.4548, 0.7659, 0.9494], ["O", 0.7844, 0.6436, 0.7163], ["Y", 0.7043, 0.1256, 0.7154], ["Zr", 0.3061, 0.806, 0.9053], ["O", 0.1575, 0.3458, 0.6048], ["O", 0.3289, 0.3898, 0.8497], ["O", 0.308, 0.5563, 0.6864], ["O", 0.559, 0.9898, 0.7022], ["O", 0.0749, 0.4897, 0.8548], ["O", 0.2126, 0.4965, 0.95], ["O", 0.0381, 0.0148, 0.492], ["Zr", 0.3205, 0.2324, 0.6022], ["O", 0.0095, 0.983, 0.6056], ["Y", 0.7798, 0.6129, 0.6364], ["O", 0.2638, 0.9559, 0.9504], ["O", 0.8175, 0.9413, 0.8736], ["O", 0.1902, 0.787, 0.6727], ["O", 0.9741, 0.5029, 0.675], ["Zr", 0.2895, 0.276, 0.7978], ["O", 0.5837, 0.886, 0.5678], ["O", 0.3538, 0.931, 0.7643], ["Zr", 0.7222, 0.5407, 0.8873], ["Y", 0.6461, 0.2911, 0.8193], ["O", 0.8729, 0.8776, 0.4563], ["O", 0.4957, 0.6679, 0.7542], ["O", 0.9937, 0.5308, 0.7669], ["O", 0.3301, 0.0979, 0.6503], ["O", 0.441, 0.1851, 0.782], ["Y", 0.3876, 0.1096, 0.719], ["O", 0.5363, 0.532, 0.4914], ["O", 0.9741, 0.0372, 0.7875], ["O", 0.9768, 0.7421, 0.8311], ["Zr", 0.8567, 0.1172, 0.9114], ["O", 0.2925, 0.2451, 0.9174], ["O", 0.3779, 0.3792, 0.4547], ["O", 0.1637, 0.0518, 0.7223], ["O", 0.1883, 0.2395, 0.4794], ["Zr", 0.0069, 0.155, 0.7314], ["O", 0.4534, 0.3518, 0.621], ["O", 0.8188, 0.1871, 0.8524], ["Y", 0.3155, 0.7369, 0.7303], ["O", 0.7324, 0.8069, 0.6475], ["O", 0.6516, 0.4779, 0.6663], ["O", 0.791, 0.4472, 0.8377], ["Y", 0.4735, 0.4465, 0.7127], ["O", 0.817, 0.2968, 0.6581], ["O", 0.8718, 0.8681, 0.9858], ["O", 0.73, 0.0269, 0.9505], ["O", 0.9989, 0.0079, 0.9139], ["Zr", 0.7898, 0.9912, 0.8091], ["Y", 0.635, 0.8339, 0.8916], ["Y", 0.3211, 0.6916, 0.6286], ["O", 0.4554, 0.78, 0.6684], ["O", 0.4266, 0.9007, 0.8767], ["Y", 0.4573, 0.5667, 0.8193], ["O", 0.2867, 0.6601, 0.8611], ["O", 0.806, 0.7095, 0.9011], ["O", 0.2802, 0.8171, 0.4897], ["Y", 0.8293, 0.4465, 0.7205], ["O", 0.6529, 0.1047, 0.6263], ["O", 0.5341, 0.1644, 0.8649], ["Zr", 0.9835, 0.3607, 0.6317], ["O", 0.4373, 0.1117, 0.5707], ["O", 0.8502, 0.2701, 0.7564], ["O", 0.561, 0.2552, 0.6954], ["O", 0.5507, 0.2224, 0.9609], ["O", 0.6202, 0.6247, 0.9838], ["O", 0.0205, 0.454, 0.4982], ["Y", 0.4918, 0.9554, 0.6301], ["Y", 0.6287, 0.7881, 0.7172], ["O", 0.1371, 0.632, 0.4606], ["Zr", 0.141, 0.6304, 0.8191], ["Y", 0.1676, 0.965, 0.6502], ["Y", 0.8176, 0.4279, 0.5354], ["O", 0.9651, 0.2668, 0.5591], ["O", 0.3911, 0.3791, 0.987], ["Y", 0.4725, 0.0131, 0.8179], ["O", 0.1086, 0.2848, 0.7768], ["O", 0.0454, 0.7493, 0.9461], ["Y", 0.1624, 0.956, 0.7921], ["O", 0.1266, 0.1236, 0.9838], ["O", 0.2535, 0.1092, 0.8292], ["Zr", 0.96, 0.8221, 0.891], ["O", 0.762, 0.469, 0.9471], ["O", 0.4813, 0.993, 0.4925], ["O", 0.4367, 0.6382, 0.5699], ["O", 0.0698, 0.2581, 0.8797], ["Zr", 0.4726, 0.2802, 0.9063], ["O", 0.3198, 0.3523, 0.5455], ["O", 0.6674, 0.1075, 0.7845], ["Zr", 0.9886, 0.0798, 0.5503], ["Y", 0.4888, 0.4484, 0.5553], ["Zr", 0.5848, 0.721, 0.5394], ["Y", 0.9275, 0.7272, 0.7577], ["Zr", 0.1873, 0.3939, 0.8955], ["O", 0.3049, 0.8877, 0.5978], ["Y", 0.3088, 0.9757, 0.5331], ["O", 0.631, 0.8967, 0.8263], ["O", 0.6876, 0.5941, 0.5678], ["O", 0.5476, 0.4258, 0.7791], ["Zr", 0.1393, 0.3285, 0.5335], ["O", 0.1603, 0.881, 0.869], ["O", 0.7867, 0.874, 0.7575], ["Y", 0.6221, 0.0918, 0.5413], ["O", 0.1819, 0.1349, 0.5596], ["O", 0.5726, 0.4122, 0.8776], ["O", 0.8118, 0.0411, 0.5573], ["O", 0.586, 0.6535, 0.8661], ["Y", 0.1511, 0.4497, 0.7213], ["O", 0.9005, 0.4914, 0.5948], ["O", 0.0644, 0.2818, 0.6873], ["O", 0.3143, 0.3199, 0.7309], ["Y", 0.8146, 0.9773, 0.6284], ["O", 0.6357, 0.1321, 0.4616], ["O", 0.9264, 0.2365, 0.9566], ["Zr", 0.639, 0.2987, 0.6348]]}, "structure_after_r2scan": {"lattice_angstrom": [[10.88, 0.0, 0.0], [0.0, 10.88, 0.0], [0.0, 0.0, 30.773]], "sites_fractional": [["Si", 0.9814, 0.9749, 0.4437], ["Si", 0.2711, 0.2817, 0.4376], ["Si", 0.0389, 0.5218, 0.4486], ["Si", 0.2331, 0.7434, 0.4467], ["Si", 0.5253, 0.0288, 0.4435], ["Si", 0.7346, 0.2357, 0.4405], ["Si", 0.4848, 0.4829, 0.4435], ["Si", 0.7648, 0.7788, 0.4426], ["Si", 0.1287, 0.3875, 0.3962], ["Si", 0.3768, 0.1276, 0.3994], ["Si", 0.1243, 0.8731, 0.3991], ["Si", 0.378, 0.6333, 0.4024], ["Si", 0.6235, 0.3756, 0.3979], ["Si", 0.88, 0.1254, 0.4], ["Si", 0.6267, 0.8836, 0.3978], ["Si", 0.8767, 0.6221, 0.4054], ["Si", 0.0022, 0.253, 0.3548], ["Si", 0.2502, 0.9999, 0.355], ["Si", 0.9979, 0.7465, 0.3554], ["Si", 0.2569, 0.5097, 0.3535], ["Si", 0.5001, 0.2506, 0.3532], ["Si", 0.7542, 0.0047, 0.3533], ["Si", 0.5011, 0.7529, 0.355], ["Si", 0.7535, 0.5016, 0.3559], ["Si", 0.125, 0.125, 0.3093], ["Si", 0.375, 0.375, 0.3093], ["Si", 0.125, 0.625, 0.3093], ["Si", 0.375, 0.875, 0.3093], ["Si", 0.625, 0.125, 0.3093], ["Si", 0.875, 0.375, 0.3093], ["Si", 0.625, 0.625, 0.3093], ["Si", 0.875, 0.875, 0.3093], ["Si", 0.0, 0.0, 0.2652], ["Si", 0.25, 0.25, 0.2652], ["Si", 0.0, 0.5, 0.2652], ["Si", 0.25, 0.75, 0.2652], ["Si", 0.5, 0.0, 0.2652], ["Si", 0.75, 0.25, 0.2652], ["Si", 0.5, 0.5, 0.2652], ["Si", 0.75, 0.75, 0.2652], ["Si", 0.125, 0.375, 0.221], ["Si", 0.375, 0.125, 0.221], ["Si", 0.125, 0.875, 0.221], ["Si", 0.375, 0.625, 0.221], ["Si", 0.625, 0.375, 0.221], ["Si", 0.875, 0.125, 0.221], ["Si", 0.625, 0.875, 0.221], ["Si", 0.875, 0.625, 0.221], ["Si", 0.0, 0.25, 0.1768], ["Si", 0.25, 0.0, 0.1768], ["Si", 0.0, 0.75, 0.1768], ["Si", 0.25, 0.5, 0.1768], ["Si", 0.5, 0.25, 0.1768], ["Si", 0.75, 0.0, 0.1768], ["Si", 0.5, 0.75, 0.1768], ["Si", 0.75, 0.5, 0.1768], ["Si", 0.125, 0.125, 0.1326], ["Si", 0.375, 0.375, 0.1326], ["Si", 0.125, 0.625, 0.1326], ["Si", 0.375, 0.875, 0.1326], ["Si", 0.625, 0.125, 0.1326], ["Si", 0.875, 0.375, 0.1326], ["Si", 0.625, 0.625, 0.1326], ["Si", 0.875, 0.875, 0.1326], ["Si", 0.0014, 0.9961, 0.0894], ["Si", 0.2486, 0.2474, 0.0875], ["Si", 0.0003, 0.4982, 0.0854], ["Si", 0.2503, 0.7487, 0.087], ["Si", 0.5004, 0.9981, 0.0867], ["Si", 0.7523, 0.2487, 0.088], ["Si", 0.4993, 0.5012, 0.0883], ["Si", 0.7517, 0.7475, 0.0858], ["Si", 0.1202, 0.3652, 0.0407], ["Si", 0.3735, 0.1216, 0.0423], ["Si", 0.1236, 0.873, 0.0432], ["Si", 0.3688, 0.6193, 0.0417], ["Si", 0.6313, 0.38, 0.0451], ["Si", 0.8717, 0.1133, 0.0454], ["Si", 0.6186, 0.8688, 0.0407], ["Si", 0.8778, 0.6221, 0.0383], ["Si", 0.0102, 0.2121, 0.9996], ["Si", 0.2271, 0.0142, 0.9986], ["Si", 0.9856, 0.7714, 0.9957], ["Si", 0.2702, 0.4666, 0.9982], ["Si", 0.4883, 0.2716, 0.0052], ["Si", 0.7679, 0.9721, 0.999], ["Si", 0.5101, 0.7224, 0.9968], ["Si", 0.7254, 0.52, 0.9954], ["Y", 0.1766, 0.0854, 0.8983], ["Y", 0.9577, 0.3367, 0.8237], ["O", 0.1344, 0.7655, 0.7682], ["O", 0.6914, 0.7453, 0.487], ["O", 0.8862, 0.0623, 0.6907], ["O", 0.7887, 0.2974, 0.4836], ["O", 0.2649, 0.5524, 0.7784], ["O", 0.6522, 0.3226, 0.5661], ["O", 0.4558, 0.7661, 0.9495], ["O", 0.7825, 0.6438, 0.718], ["Y", 0.7034, 0.1309, 0.7148], ["Zr", 0.3079, 0.8075, 0.9059], ["O", 0.154, 0.3445, 0.6051], ["O", 0.3305, 0.3885, 0.8506], ["O", 0.3062, 0.5604, 0.6861], ["O", 0.558, 0.9936, 0.7015], ["O", 0.0792, 0.4879, 0.8536], ["O", 0.2149, 0.4974, 0.9499], ["O", 0.0376, 0.0156, 0.4914], ["Zr", 0.3173, 0.2349, 0.6016], ["O", 0.0065, 0.9822, 0.6049], ["Y", 0.7821, 0.6131, 0.6365], ["O", 0.264, 0.9554, 0.9509], ["O", 0.8174, 0.941, 0.8734], ["O", 0.1932, 0.7927, 0.6725], ["O", 0.9696, 0.5061, 0.6733], ["Zr", 0.2885, 0.2782, 0.7981], ["O", 0.5882, 0.8898, 0.5692], ["O", 0.3531, 0.9317, 0.7641], ["Zr", 0.7219, 0.5416, 0.8877], ["Y", 0.648, 0.2914, 0.8194], ["O", 0.8727, 0.8767, 0.4567], ["O", 0.4944, 0.6655, 0.7526], ["O", 0.9917, 0.5288, 0.7654], ["O", 0.328, 0.1013, 0.6499], ["O", 0.4392, 0.1869, 0.782], ["Y", 0.3881, 0.1146, 0.7186], ["O", 0.5404, 0.5271, 0.4905], ["O", 0.973, 0.0373, 0.7869], ["O", 0.9782, 0.7389, 0.8325], ["Zr", 0.8546, 0.1153, 0.9117], ["O", 0.2922, 0.2448, 0.9176], ["O", 0.3788, 0.3775, 0.455], ["O", 0.1617, 0.0536, 0.7218], ["O", 0.1902, 0.2389, 0.4798], ["Zr", 0.0057, 0.1553, 0.7314], ["O", 0.4505, 0.354, 0.6202], ["O", 0.8185, 0.1857, 0.8521], ["Y", 0.3145, 0.7388, 0.7299], ["O", 0.7373, 0.8074, 0.6491], ["O", 0.6506, 0.4803, 0.6654], ["O", 0.7925, 0.4478, 0.8383], ["Y", 0.4741, 0.4522, 0.7131], ["O", 0.8134, 0.2969, 0.6583], ["O", 0.8718, 0.868, 0.9857], ["O", 0.7282, 0.0233, 0.9505], ["O", 0.9979, 0.0067, 0.9144], ["Zr", 0.788, 0.9931, 0.8094], ["Y", 0.6341, 0.8357, 0.8923], ["Y", 0.3227, 0.695, 0.6279], ["O", 0.4578, 0.7823, 0.6674], ["O", 0.4269, 0.9031, 0.8769], ["Y", 0.4593, 0.5662, 0.8197], ["O", 0.2895, 0.6619, 0.8611], ["O", 0.8048, 0.7106, 0.9018], ["O", 0.2776, 0.8183, 0.4891], ["Y", 0.8319, 0.4483, 0.7211], ["O", 0.6503, 0.1082, 0.6258], ["O", 0.5359, 0.1657, 0.8648], ["Zr", 0.9795, 0.3604, 0.6311], ["O", 0.4342, 0.1137, 0.5699], ["O", 0.8484, 0.2709, 0.7569], ["O", 0.5573, 0.2584, 0.6952], ["O", 0.5506, 0.2243, 0.96], ["O", 0.6196, 0.6246, 0.9836], ["O", 0.0174, 0.4541, 0.4972], ["Y", 0.4896, 0.96, 0.6296], ["Y", 0.6294, 0.7896, 0.7166], ["O", 0.1364, 0.632, 0.4607], ["Zr", 0.1444, 0.6323, 0.8201], ["Y", 0.1658, 0.9681, 0.6488], ["Y", 0.8135, 0.4286, 0.5345], ["O", 0.9626, 0.2668, 0.5591], ["O", 0.3911, 0.3788, 0.9869], ["Y", 0.471, 0.0149, 0.818], ["O", 0.1084, 0.2845, 0.7767], ["O", 0.0436, 0.7483, 0.9469], ["Y", 0.1624, 0.9579, 0.7922], ["O", 0.1269, 0.1225, 0.9834], ["O", 0.2535, 0.1104, 0.8294], ["Zr", 0.9593, 0.8217, 0.8922], ["O", 0.7614, 0.4697, 0.9474], ["O", 0.4808, 0.9916, 0.4926], ["O", 0.436, 0.6428, 0.5689], ["O", 0.07, 0.2573, 0.8794], ["Zr", 0.4717, 0.2818, 0.9057], ["O", 0.3146, 0.3574, 0.5457], ["O", 0.6657, 0.1086, 0.7837], ["Zr", 0.9858, 0.0801, 0.5496], ["Y", 0.4852, 0.4522, 0.5542], ["Zr", 0.586, 0.726, 0.5399], ["Y", 0.9259, 0.7269, 0.7599], ["Zr", 0.1867, 0.3925, 0.8962], ["O", 0.3038, 0.8899, 0.5972], ["Y", 0.3053, 0.9774, 0.5318], ["O", 0.6299, 0.8994, 0.8267], ["O", 0.6879, 0.5993, 0.5683], ["O", 0.5493, 0.4263, 0.7791], ["Zr", 0.1357, 0.329, 0.5328], ["O", 0.1612, 0.8818, 0.869], ["O", 0.7856, 0.8735, 0.7584], ["Y", 0.6204, 0.0956, 0.5407], ["O", 0.1789, 0.1352, 0.56], ["O", 0.5721, 0.4148, 0.8768], ["O", 0.8091, 0.0437, 0.5566], ["O", 0.5873, 0.6556, 0.8655], ["Y", 0.1514, 0.4512, 0.721], ["O", 0.8996, 0.491, 0.5936], ["O", 0.059, 0.2865, 0.6881], ["O", 0.3144, 0.3241, 0.7312], ["Y", 0.8121, 0.9788, 0.6276], ["O", 0.6335, 0.1309, 0.4608], ["O", 0.9289, 0.2345, 0.9558], ["Zr", 0.6357, 0.3022, 0.6343]]}, "definitions": "The barrier for holes is the channel's valence edge less the insulator's, and that for electrons is the insulator's conduction edge less the channel's. By our own rule, the glass's valence edge passes over one filled level for every 20 anions, which in oxides usually puts it 0.2 to 0.7 eV under the highest, and with nitrogen can put it further. Its conduction edge passes over up to as many empty levels that are spread over fewer than ten atoms.", "run_times": ["r²SCAN and HSE06 on the channel's crystal in our DFT code (8 atoms): 26 s on 16 vCPUs (Intel Xeon).", "melt, quench and vibrations of the glass with PET-MAD, 6 runs (100 atoms): 1,414 to 1,990 s each on 4 vCPUs (AMD EPYC).", "r²SCAN relaxation of the glass in our DFT code, 6 runs (100 atoms): 198 to 527 s each on 16 vCPUs (AMD EPYC, Intel Xeon).", "levels of the glass in our DFT code, once with HSE06 and twice with dielectric-dependent PBE0, 6 runs (100 atoms): 188 to 588 s each on 16 vCPUs (AMD EPYC, Intel Xeon).", "melt and quench of the insulator on the channel with PET-MAD, 10 runs (212 atoms): 784 to 1,228 s each on 16 vCPUs (AMD EPYC, Intel Xeon).", "r²SCAN relaxation of the stack in our DFT code, 10 runs (212 atoms): 115 to 446 s each on 16 vCPUs (AMD EPYC, Intel Xeon)."]}